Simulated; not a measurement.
{"formula": "Al2Mo3O12", "space_group": "Pbcn", "property": "elastic stiffness", "method": {"name": "r²SCAN, from the stresses under small strains with the atoms relaxed, at 0 K", "program": "dft", "known_error": "In our tests of r²SCAN on semiconductors and insulators without moments, the bulk modulus was typically 6% from the measured one (167 crystals), and the shear modulus 4%, mostly too high (57)."}, "notes": ["The remaining notes are on the crystal's structure and ground state.", "In a wide-gap oxide of Ti, V, Nb, Ta, Mo or W, the gap in r²SCAN is typically 0 to 15% below the measured edge of absorption, by our tests."], "caution": "Some of these results are doubtful; see the notes after them.", "structure": {"cell": {"a": 12.541, "b": 9.048, "c": 9.13}, "sites": [["Al", "8d", 0.1195, 0.2502, 0.0356], ["Mo", "4c", 0, 0.5242, 0.25], ["Mo", "8d", 0.1452, 0.1019, 0.3799], ["O", "8d", 0.0208, 0.1796, 0.4239], ["O", "8d", 0.0628, 0.3652, 0.8825], ["O", "8d", 0.0965, 0.4102, 0.1667], ["O", "8d", 0.1401, 0.0906, 0.9069], ["O", "8d", 0.1722, 0.1365, 0.1935], ["O", "8d", 0.2439, 0.1802, 0.4929]], "relaxed_in": "r²SCAN", "starting_structure": "a calculated one from the Materials Project"}, "values": {"bulk_modulus_GPa": null, "shear_modulus_GPa": null, "young_modulus_GPa": null, "poisson_ratio": null, "elastically_stable": null, "elastic_constants_GPa": null, "density_g_per_cm3": 3.42}, "ground_state": {"method": "r²SCAN", "program": "dft", "energy_above_hull_meV_per_atom": 0, "magnetic_order": "none"}, "notes_on_the_results": {"notes": ["A strain of about 1% moves atoms by up to 0.21 Å, too far for the stresses to be taken as linear in it, so there are no reliable elastic constants. The crystal is very soft along that motion, or unstable. Atoms of the site O3, counting that element's sites in the structure's order, move furthest, one of them roughly along [10−1], under the strain ε₃ = −1%, ε₆ = +1.5% (x along a and y in the plane of a and b).", "A linear fit to the stresses all the same gives, in GPa, C₁₁ = 83.0, C₁₂ = 15.0, C₁₃ = 8.9, C₂₂ = 141, C₂₃ = 36.1, C₃₃ = 121, C₄₄ = 51.1, C₅₅ = 34.2, C₆₆ = 26.0 (atoms relaxed under strains of about 1%, x along a and y in the plane of a and b). Hill's mean of those gives a bulk modulus of 49.4 GPa and a shear modulus of 39.6 GPa. These numbers may be far off, and don't count as results."]}, "run_times": {"this_property": ["r²SCAN relaxation in a fixed cell for the elastic constants, 6 runs (68 atoms, 24 k-points): from 60 s (5 steps) to 1.9 min (8 steps) on 16 vCPUs (AMD EPYC), summing to 8.0 min."]}}